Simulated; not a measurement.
{"formula": "Rb2Tl2GeO4", "space_group": "P2_1/m", "property": "orbital make-up of the electronic states", "method": {"name": "r²SCAN+rVV10, with Löwdin's projections of the states", "program": "our DFT code", "known_error": "In our tests on 61 crystals, our DFT code and VASP agreed within 0.05 eV on a centre and 1 point on a share nine times in ten, but another choice of orbitals often changes a share by 10 to 60% of itself, and typically moves a centre by 0.1 eV, or by 0.3 for an early metal's d and 0.7 for a metal's p."}, "notes": ["Our DFT code projects the states on free atoms' orbitals, made orthogonal by Löwdin's method, and our own script averages over energy, so counts and shares are approximate.", "A shell's centre is the mean energy of the middle 80% of its filled states, over all its element's atoms, and its marks are the means around their 10% and 90% points. Its count includes its share of the bonds, so a formally empty shell has one too.", "What a shell has below the lowest energy that is counted, as in the 2s bands of N, O and F, is left out, so its count can be short.", "Energies are from the valence-band top, and states are counted down to −12 eV, or −17 for Rb 4p, Tl 6s and Ge 4s. A shell may have gaps between its marks, so its centre is a mean and needn't be a level. Weight in a distant band can pull a mark far out, and the centre too.", "The shares of the highest filled and the lowest empty state are means over any states that are degenerate with them. Those within 0.3 eV can differ, since a flatter band nearby can outweigh that state.", "The rest of the states lies in shells that aren't named, such as most elements' outer s, or in no orbital, as between the atoms. Most metals' empty p shells aren't projected on, so their neighbours' counts and shares take in part of that weight.", "These states are calculated without spin–orbit coupling, which would split Rb 4p and Tl 6p.", "The remaining notes are on the crystal's structure and ground state.", "The gap in r²SCAN+rVV10 is typically 20 to 30% too narrow, by our tests."], "values": {"filled_shells": {"Rb 4p": {"electrons_per_atom": 5.9, "centre_eV": -10.03, "lower_mark_eV": -10.6, "upper_mark_eV": -9.6}, "Tl 6s": {"electrons_per_atom": 1.6, "centre_eV": -4.02, "lower_mark_eV": -6.4, "upper_mark_eV": -0.5}, "Tl 6p": {"electrons_per_atom": 0.9, "centre_eV": -2.89, "lower_mark_eV": -6.9, "upper_mark_eV": -0.8}, "Ge 4s": {"electrons_per_atom": 0.5, "centre_eV": -6.65, "lower_mark_eV": -7.7, "upper_mark_eV": -5.2}, "Ge 4p": {"electrons_per_atom": 1.0, "centre_eV": -3.7, "lower_mark_eV": -5.9, "upper_mark_eV": -2.5}, "O 2p": {"electrons_per_atom": 5.1, "centre_eV": -2.21, "lower_mark_eV": -5.3, "upper_mark_eV": -0.9}}, "shares_within_0.3_eV_of_the_valence_band_top_percent": {"O 2p": 53, "Tl 6s": 33, "Tl 6p": 8, "the rest": 6}, "shares_within_0.3_eV_of_the_conduction_band_bottom_percent": {"Tl 6p": 72, "O 2p": 15, "Tl 6s": 4, "the rest": 8}, "shares_of_the_highest_filled_state_percent": {"O 2p": 53, "Tl 6s": 36, "Tl 6p": 4, "the rest": 6}, "shares_of_the_lowest_empty_state_percent": {"Tl 6p": 74, "O 2p": 16, "Tl 6s": 2, "Ge 4s": 1, "the rest": 8}}, "structure": {"cell": {"a": 5.704, "b": 5.862, "c": 10.97, "beta": 98.52}, "sites": [["Rb", "2e", 0.1965, 0.25, 0.2967], ["Rb", "2e", 0.7655, 0.25, 0.492], ["Tl", "2e", 0.5856, 0.25, 0.089], ["Tl", "2e", 0.9823, 0.25, 0.8973], ["Ge", "2e", 0.3468, 0.25, 0.7027], ["O", "2e", 0.2728, 0.25, 0.5431], ["O", "2e", 0.6578, 0.25, 0.7392], ["O", "4f", 0.2097, 0.0143, 0.7684]], "relaxed_in": "r²SCAN+rVV10", "starting_structure": "a calculated one from the Open Quantum Materials Database"}, "ground_state": {"method": "r²SCAN+rVV10", "program": "our DFT code", "energy_above_hull_meV_per_atom": 0, "magnetic_order": "none"}, "notes_on_the_results": {"notes": ["The highest energy at which Rb 4p holds most of the states is −9.57 eV, and the next band begins 2.10 eV above that.", "The remaining notes are on the crystal's structure and ground state.", "The crystal's relaxation began in space group P-1 with 18 atoms in the primitive cell, and ended within 0.03 Å of the higher symmetry of space group P2_1/m."]}, "run_times": {"this_property": ["Our DFT code, r²SCAN+rVV10 single point with density of states (18 atoms, 75 k-points, 500-point k-mesh for the density of states): 66 s on 16 vCPUs (AMD EPYC)."]}}